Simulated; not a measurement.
{"formula": "Sb3SI4Cl3", "space_group": "P3m1", "property": "one free layer's structure and bands, and the energy to peel it off the crystal", "method": {"name": "r²SCAN+rVV10, with HSE06 for the gap that is marked so", "program": "dft", "known_error": "In our tests its exfoliation energies lay within the wide scatter of measurements for three crystals and 35% under the one measurement for a fourth, the gaps of 11 monolayers were on average a fifth narrower than tunnelling spectra give on a substrate (which itself narrows them), and the ionisation energies of three dichalcogenides were within 0.15 eV of the usual values on a substrate, so that with the narrow gaps their affinities came out 0.4 to 0.6 eV too large, while wide-gap BN's ionisation energy was 1.5 eV too small. Those tests were all without HSE06."}, "notes": ["A layer's two faces differ, and the crystal's layers all point one way, so the free layer's energy includes that of the field across it, which the crystal lacks.", "The layer is polar, so its ionisation energies and affinities are for its lower face and then its upper one, by the heights in its structure.", "The layer's other figures leave out spin–orbit coupling.", "The shortest contact between the crystal's layers is I–I.", "The layer was relaxed with about 14 Å of vacuum between its images, keeping its symmetry, and wasn't tested for distortions or unstable vibrations. Its cell is converged to about 0.3% by its stress, with any steps made between relaxations in fixed cells.", "The space group and the ground state are the bulk crystal's, as are the sizes of the errors in the later notes, though their warnings about the method hold for the layer too.", "The remaining notes are on the crystal's structure and ground state.", "The gap of a halide in r²SCAN+rVV10 is typically 25 to 35% too narrow, by our tests.", "With spin–orbit coupling a gap in r²SCAN+rVV10 is usually too narrow, so it needn't be nearer the real one than the gap without."], "caution": "Some of these results are doubtful; see the notes after them.", "structure": {"free_layer": {"layer_group_in_its_standard_setting": "p3m1", "cell": {"a": 8.179, "b": 8.179, "gamma": 120.0}, "columns": ["element", "x", "y", "height_Å"], "atoms": [["Sb", 0.3157, 0.1579, 0.135], ["Sb", 0.8421, 0.1579, 0.135], ["Sb", 0.8421, 0.6843, 0.135], ["S", 0.0, 0.0, 1.527], ["I", 0.6667, 0.3333, -1.918], ["I", 0.0093, 0.5047, 1.918], ["I", 0.4953, 0.5047, 1.918], ["I", 0.4953, 0.9907, 1.918], ["Cl", 0.1538, 0.3075, -1.367], ["Cl", 0.1538, 0.8462, -1.367], ["Cl", 0.6925, 0.8462, -1.367]], "relaxed_in": "r²SCAN+rVV10"}, "bulk_crystal": {"cell": {"a": 8.215, "c": 6.685}, "sites": [["Sb", "3d", 0.1564, 0.8436, 0], ["S", "1a", 0, 0, 0.2116], ["I", "1b", "1/3", "2/3", 0.71], ["I", "3d", 0.5077, 0.4923, 0.2565], ["Cl", "3d", 0.8484, 0.1516, 0.7668]], "relaxed_in": "r²SCAN+rVV10", "starting_structure": "a calculated one from the Open Quantum Materials Database"}}, "values": {"exfoliation_energy_meV_per_Å2": 9.9, "exfoliation_energy_meV_per_atom": 53, "exfoliation_energy_from_a_better_stacking_meV_per_Å2": 10.5, "layer_band_gap_eV": 1.98, "layer_gap_is_direct": false, "layer_least_direct_gap_eV": 2.21, "layer_valence_top_at": "K", "layer_conduction_bottom_at": "Γ", "layer_band_gap_hse06_eV": 2.36, "layer_band_gap_with_spin_orbit_eV": 1.75, "layer_ionisation_energy_eV": [6.59, 6.3], "layer_electron_affinity_eV": [4.61, 4.32], "layer_step_in_vacuum_level_eV": 0.28, "layer_magnetic_order": "none", "layer_thickness_between_outermost_nuclei_Å": 3.84, "layer_strain_when_freed_percent": -0.4, "layer_spacing_in_the_crystal_Å": 6.68, "shortest_contact_between_layers_Å": 3.92}, "ground_state": {"method": "r²SCAN+rVV10", "program": "dft", "energy_above_hull_meV_per_atom": 68, "magnetic_order": "none"}, "notes_on_the_results": {"notes": ["By an estimate from runs of rigid layers, the crystal would gain 0.6 meV/Å² by sliding its layers to another stacking.", "Where the edges lie is less sure than the gap, since other valleys may come close.", "In HSE06, by the DFT code, at the same positions and without spin–orbit coupling or a dipole correction, the layer's gap is 2.36 eV, indirect by 0.33 eV. The crystal's gap in HSE06 is 2.27 eV.", "In the DFT code's r²SCAN+rVV10, with no dipole correction, the layer's gap is 1.75 eV with spin–orbit coupling and 1.98 eV without."]}, "run_times": {"this_property": ["r²SCAN+rVV10 single point, 9 runs (11 atoms): from 14 s to 32 s (both of those: 36 k-points) on 4 vCPUs (Intel Xeon), summing to 3.0 min.", "r²SCAN+rVV10 relaxation in a fixed cell, 3 runs (11 atoms, 9 k-points, cell with vacuum): from 30 s (5 steps) to 31 s (6 steps) on 4 vCPUs (Intel Xeon), summing to 91 s.", "r²SCAN+rVV10 single point with band energies, 4 runs (11 atoms, 9 k-points, cell with vacuum): from 16 s (bands at 22 k-points) to 1.7 min (bands at 44 k-points) on 16 vCPUs (Intel Xeon), summing to 2.8 min.", "HSE06 single point with band energies (11 atoms, 9 k-points, bands at 5 k-points, cell with vacuum): 40 s on 32 vCPUs (Intel Xeon).", "HSE06 single point with band energies (11 atoms, 36 k-points, bands at 1 k-point): 45 s on 16 vCPUs (Intel Xeon).", "r²SCAN+rVV10+SOC single point with band energies, 2 runs (11 atoms, 9 k-points, cell with vacuum): 27 s (bands at 10 k-points) and 50 s (with a search for the band edges over many further k-points) on 16 vCPUs (Intel Xeon).", "Together these used 2.0 vCPU-hours."]}}